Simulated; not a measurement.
{"formula": "Ce5O4N", "space_group": "I4/m", "property": "relaxed structure and formation energy", "method": {"name": "r²SCAN", "program": "dft", "known_error": "On oxides and halides in our tests, it missed measured formation enthalpies by 0.07 eV per atom and volumes by 1% on average. Its competing phases and elements may have used any of our builds. Put on one zero, their energies agreed within 0.13 meV per atom in nine of ten, but about one magnetic run in fifty ended in another state."}, "notes": ["A learned potential took the relaxation's first steps, and DFT finished it. No distortion of lower symmetry was looked for, except any that an order of spins or orbitals brings, so the crystal may be unstable against one.", "The hull is built from a list of measured and predicted phases of these elements, in the same method. Most of those were relaxed by a learned potential and then loosely by DFT, which in a few left the potential's cell as it was.", "The states at the Fermi level are averaged over about 0.1 eV.", "A label such as Ce1 counts that element's sites, in the structure's order.", "The formation energy is relative to fcc Ce, O₂ molecules and N₂ molecules.", "Our list of phases has no other structure of this formula, so none was compared.", "r²SCAN leaves the 4f electron of trivalent Ce at the Fermi level, which can make an insulator a metal. A partly filled 4f shell has several states in r²SCAN, and a calculation can end in one that is up to 0.1 eV per atom above the lowest.", "Without a U, r²SCAN can turn an insulating oxide or halide with moments into a metal.", "r²SCAN can give a metal moments that are too large, or that the real one lacks, and can choose the wrong order.", "The moment on Ce is the spin alone, without the orbital moment, which opposes the spin and is usually larger."], "structure": {"cell": {"a": 7.956, "c": 5.034}, "sites": [["Ce", "2a", 0, 0, 0], ["Ce", "8h", 0.2022, 0.4017, 0], ["O", "8h", 0.1021, 0.7014, 0], ["N", "2b", 0, 0, 0.5]], "relaxed_in": "r²SCAN", "before_relaxation": {"source": "a calculated one from the Alexandria database", "space_group": "I4/m", "cell": {"a": 7.893, "c": 4.994}, "sites": [["Ce", "2a", 0, 0, 0], ["Ce", "8h", 0.2017, 0.4014, 0], ["O", "8h", 0.102, 0.7009, 0], ["N", "2b", 0, 0, 0.5]]}}, "values": {"formation_energy_eV_per_atom": -2.835, "energy_above_hull_meV_per_atom": 1, "cohesive_energy_eV_per_atom": 6.44, "band_gap_eV": 0.0, "states_at_fermi_level_per_eV_per_atom": 0.48, "unenhanced_sommerfeld_coefficient_mJ_per_K2_per_mol_of_atoms": 1.13, "density_g_per_cm3": 8.11, "volume_Å3_per_atom": 15.93, "magnetic_order": "antiferromagnetic", "kind_of_order_is_decided_in_this_method": true, "net_moment_μB_per_formula_unit": 0.0, "dimensions_of_bonding": 3, "is_polar": false, "nearest_neighbours_Å": {"Ce–N": 2.5, "Ce–O": 2.5}, "neighbours": {"Ce1": "4 O at 2.51 Å and 2 N at 2.52 Å [CeO₄N₂ octahedron]", "Ce2": "1 N at 2.50 Å and 5 O at 2.50 to 2.56 Å [CeNO₅ octahedron]", "O": "6 Ce at 2.50 to 2.56 Å", "N": "6 Ce (4 at 2.50 and 2 at 2.52 Å)"}, "shortest_distances_of_other_pairs_Å": {"Ce–Ce": 3.53}, "lowest_mixture_of_other_formulas": [{"formula": "Ce6O5N", "space_group": "C2/m", "share_of_atoms": 0.8, "formation_energy_eV_per_atom": -2.879, "structure_is_from": "Alexandria"}, {"formula": "Ce3O2N", "space_group": "Fddd", "share_of_atoms": 0.2, "formation_energy_eV_per_atom": -2.667, "structure_is_from": "Alexandria"}], "energy_above_that_mixture_meV_per_atom": 1}, "notes_on_the_results": {"notes": ["Through its 4 O and 2 N, Ce1 shares edges with 12 Ce, and corners with 6 Ce (Ce–O/N–Ce 180°). Through its 5 O and 1 N, Ce2 shares edges with 12 Ce, and corners with 6 Ce (Ce–N/O–Ce 179 to 180°).", "The relaxed crystal is itself among the listed phases, one from Alexandria."]}, "run_times": {"relaxation_and_ground_state": ["The learned potential PET-MAD, first guess at the structure, which DFT may not use (10 atoms): 11 s on 4 vCPUs (AMD EPYC).", "r²SCAN single point (10 atoms, 81 k-points, spin-polarised): 2.1 min on 4 vCPUs (Intel Xeon).", "r²SCAN relaxation, 2 runs (spin-polarised): 26 s (10 atoms, 256 k-points, 6 steps) and 3.9 min (20 atoms, 384 k-points, 4 steps) on 16 vCPUs (Intel Xeon).", "r²SCAN single point, 3 runs (10 atoms, 320 k-points, light settings): from 7 s to 16 s (spin-polarised) on 4 vCPUs (Intel Xeon), summing to 39 s.", "r²SCAN single point, 15 runs (spin-polarised): from 7 s (10 atoms, 360 k-points, light settings) to 2.9 min (20 atoms, 384 k-points) on 16 vCPUs, summing to 6.9 min.", "r²SCAN single point with band energies, 2 runs (20 atoms, 384 k-points, spin-polarised): 2.4 min (bands at 219 k-points) and 2.9 min (bands at 220 k-points) on 16 vCPUs (Intel Xeon).", "Together these used 4.6 vCPU-hours."]}}